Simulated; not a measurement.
{"formula": "SrBi2Ta2O9", "space_group": "Cmc2_1", "property": "core-level binding energy in X-ray photoemission", "of": {"line": "O 1s"}, "method": {"name": "HSE06 without the valence electrons' spin–orbit coupling, with a core electron taken out of one atom in a supercell of 112 atoms, and the valence electrons relaxed (ΔSCF)", "program": "dft", "known_error": "In our tests without moments, this calculation in HSE06 missed 25 measured lines of B to Ti by 0.45 eV on average, mostly on the low side."}, "notes": ["The hole leaves the supercell charged. The DFT code adds 0.34 eV for its periodic images, with the electrons' permittivity of 5.1 to 5.2 that it gives in r²SCAN.", "Counted from the valence band's top, an energy tells as much of that top as of the atom's charge, and a spectrum that is counted from the Fermi level would lie higher.", "The sites of O are numbered as the structure lists them, and a value without a site is the mean over its atoms.", "The energies are the calculation's own, with no measured line to set their scale. In the supercell, the DFT code's search for a lower state of the electrons was off. Satellites, vibrations and surfaces are left out."], "structure": {"cell": {"a": 25.136, "b": 5.553, "c": 5.558}, "sites": [["Sr", "4a", 0, 0.2479, 0], ["Bi", "8b", 0.1999, 0.2819, 0.0865], ["Ta", "8b", 0.0833, 0.2521, 0.4971], ["O", "4a", 0, 0.2068, 0.4828], ["O", "8b", 0.0675, 0.491, 0.7453], ["O", "8b", 0.0836, 0.0132, 0.2252], ["O", "8b", 0.1567, 0.317, 0.4772], ["O", "8b", 0.2502, 0.0203, 0.2954]], "relaxed_in": "r²SCAN", "starting_structure": "a measured one from the Crystallography Open Database"}, "values": {"binding_energy_from_the_valence_band_top_eV": 526.63, "binding_energy_from_the_valence_band_top_by_site_eV": {"O1": 526.21, "O2": 526.9, "O3": 526.91, "O4": 526.41, "O5": 526.5}, "counted_from": "the valence band's top"}, "ground_state": {"method": "r²SCAN", "program": "dft", "energy_above_hull_meV_per_atom": 0, "magnetic_order": "none"}, "notes_on_the_results": {"notes": ["The same calculation in plain r²SCAN gives a mean of 527.88 eV. Part of that difference is the core's own, and alike in all of the element's crystals.", "The remaining notes are on the crystal's structure and ground state.", "Without spin–orbit coupling, a wide gap in r²SCAN of an oxide of Bi is typically within about 10% of the measured edge of absorption."]}, "run_times": {"this_property": ["HSE06 single point (28 atoms, 16 k-points): 45 s on 16 vCPUs (AMD EPYC).", "r²SCAN DFPT permittivity and Born charges with their ground state (28 atoms, 60 k-points, further k-points of its own for the field's response): 49 s on 16 vCPUs (AMD EPYC).", "pydefect, image-charge correction: 2 s on 4 vCPUs (AMD EPYC).", "HSE06 ΔSCF core-level binding energy from a ground state and a spin-polarised core-hole run, 5 runs (112 atoms, 4 k-points): 46 to 76 min each on 32 vCPUs, summing to 4.9 h.", "r²SCAN single point (28 atoms, 16 k-points): 13 s on 4 vCPUs (AMD EPYC).", "r²SCAN ΔSCF core-level binding energy from a ground state and a spin-polarised core-hole run, 5 runs (112 atoms, 4 k-points): 1.8 to 2.8 min each on 16 vCPUs (AMD EPYC), summing to 13 min.", "Together these used 162 vCPU-hours."]}}